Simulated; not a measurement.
{"what": "the Si 2p XPS line, atom by atom", "series": ["the Si 2p line in this stack, by the atom's bonds and depth, with typical atoms of the commonest and the most unlike bondings", "the Si 2p line of a film, from that of the 3C-SiC beside it, by the film", "the Si 2p line of Si in each bonding at an interface, from that of the 3C-SiC there, by the stack"], "stack": "SiO₂ on 3C-SiC(001)", "model": "The clean cell has 270 atoms and is 11.1 × 11.1 Å in the plane. It repeats 14 Å of 3C-SiC and 11 Å of amorphous SiO₂, with no vacuum. In the plane the 3C-SiC has r²SCAN's lattice constant (a = 4.357 Å). The film is one small, fully bonded network of about 2.2 g/cm³, which stands in for the glass. Interface 1 has 24 Si–O bonds to the film. Interface 2 has 25 Si–O bonds to the film. The cell is one of 48 networks that were annealed by switching bonds under a model of springs, with four H atoms on chosen sorts of site. The learned potential PET-MAD relaxed the lowest, and r²SCAN chose among eight for a low energy, a clean gap, a small field in the channel and a usual density. The cell was aged until 47 anneals and pushes with PET-MAD proposed nothing that r²SCAN put 0.01 eV lower. r²SCAN then relaxed its atoms and its period. A real interface has many local structures, and this is only one.", "method": "XPS binding energies by ΔSCF in VASP 6.6.1, with plane waves to 420 eV and PAW potentials, in the screened hybrid HSE06, the meta-GGA r²SCAN and the GGA PBEsol, each self-consistent. A binding energy is the total energy with one core electron taken from one atom, less the ground state's, with the atoms held. The valence electrons relax about the hole. The hole is spherical and has no spin, and the other core electrons are frozen, so there are no multiplets, spin–orbit splittings, satellites or widths. The structures were relaxed beforehand in our DFT code's HSE06. The runs have the one k-point (¼, ¼, ¼). The electron leaves the cell, and the hole's periodic images are removed by this study's own solution of Komsa and Pasquarello's model, with the layers' calculated optical permittivities. That leaves a lone hole at its nearest interface, with the thick layer on each side going on for ever, and with any layer of under 8.5 Å between them as it is. No layer has free carriers. The PAW files are C, H, O and Si_GW. VASP's warning from BRMIX comes once, as a charged cell's run starts from neutral atoms' densities, and is harmless there. Where mixing didn't settle, a run went on by direct minimisation, and any error from FEXCP is that first try's.", "known_errors": "Against measurements, this study's HSE06 values (r²SCAN's at metals) were off on average by 0.32 eV (28.4%) in 55 shifts of atoms at interfaces or defects (with the right sign in 50 of the 51 of 0.3 eV or more), 0.33 eV (12.1%) in 16 shifts between layers (with the right sign in 16 of the 16 of 0.3 eV or more) and 0.42 eV (42% of a typical shift of 1 eV) in 38 lines counted from another element's or from a metal's Fermi level. Our marks are 25% with nine right signs in ten for each of the first two groups, and 0.5 eV for the third. By those, the first misses. Without GeO₂'s values, whose miss led us to change Ge's PAW file, the first group was 0.29 eV (26.6%) off, and the first misses. 49 more measured values have no calculated one. A measured peak's assignment to a bonding is itself often inferred, and some were measured on another shell, as Ga's and Ge's 3d. Of the shifts in the first two groups, Si's 36 were 0.20 eV (10.8%) off. As a test of the frozen core, HSE06's shifts between gas molecules were set against all-electron ΔSCF in PySCF: Si 2p was, on average over 5 shifts, 0.26 eV (12%) too large. In r²SCAN, a cell of twice the area moved six shifts in three clean stacks by up to 0.04 eV (4% of a shift of 1 eV), and a 4 × 4 mesh of k-points by up to 0.01. A shift between two layers includes this model's interface dipole. Its error can only be judged from the band offsets, which have the functional's own error too. In our DFT code's HSE06 its barrier for electrons from the valence edge of 3C-SiC into amorphous SiO₂, as a mean over its interfaces, is 0.64 eV (11%) under one laboratory's measurement.", "conventions": "A shift is positive where the binding energy is higher, and counts from a layer's mean line in the clean stack: Si 2p from that of the 3C-SiC. A mean line is that of the layer's regular inner atoms, with their mean initial state and the mean screening of up to three of them. A shift's initial-state part is that of the core's Kohn–Sham level in the ground state, and its final-state part is the rest, which comes from how the hole is screened. Each binding energy is calculated as a difference from the same line in a gas, and put on an absolute scale by the measured Si 2p at 107.3 eV in SiH₄ (as given in Ozaki, arXiv:1607.05544, 2016). A shift uses no measured value. The valence edge of 3C-SiC is its bulk's, at the layer's middle in the clean stack, in each functional's own bands, and a crystal's includes spin–orbit coupling. Its distance from this cell's last filled level is our DFT code's, with r²SCAN's for PBEsol. A measurement from the Fermi level is higher by that level's height over the edge. An IAO charge is an atom's charge in our DFT code's intrinsic atomic orbitals, in HSE06, without the hole. Atoms keep their numbers in the clean stack. A depth counts from the plane that divides two layers, which an interface's own atoms can lie on either side of. Both interfaces are 3C-SiC(001) under SiO₂.", "mean_lines": [{"line": "Si 2p", "layer": "3C-SiC", "inner_atoms": 39, "of_which_a_hole_counts_in_the_mean": 1, "shift_eV": "the zero", "Si 2p binding energy from the valence edge of 3C-SiC, eV": {"HSE06": 99.17, "r²SCAN": 99.51, "PBEsol": 99.73}, "standard_deviation_of_their_initial_state_shifts_in_PBEsol_eV": 0.05, "slope_of_the_layer's_initial_state_shifts_along_z_in_PBEsol_eV_per_nm": 0.02, "part of the line that is screening by the other layers, in the continuum model, eV": 0.04}, {"line": "Si 2p", "layer": "amorphous SiO₂", "inner_atoms": 16, "of_which_a_hole_counts_in_the_mean": 3, "shift_eV": {"HSE06": 2.48, "r²SCAN": 2.56, "PBEsol": 2.37}, "Si 2p binding energy from the valence edge of 3C-SiC, eV": {"HSE06": 101.64, "r²SCAN": 102.07, "PBEsol": 102.1}, "standard_deviation_of_their_initial_state_shifts_in_PBEsol_eV": 0.2, "slope_of_the_layer's_initial_state_shifts_along_z_in_PBEsol_eV_per_nm": -0.13, "part of the line that is screening by the other layers, in the continuum model, eV": -0.21}], "atoms_with_a_hole": [{"atom": "Si159", "place": "0.8 Å into the 3C-SiC from interface 1", "bonds_angstrom": {"H171": 1.437, "O226": 1.611, "C146": 1.852, "C144": 1.852}, "iao_charge": 1.16, "Si 2p shift, eV": {"HSE06": -0.04, "r²SCAN": -0.01, "PBEsol": -0.05}, "parts_of_PBEsol's_shift_eV": {"initial_state": -0.48, "final_state": 0.43}}, {"atom": "Si189", "place": "4.0 Å into the amorphous SiO₂ from interface 1", "bonds_angstrom": {"O219": 1.612, "O241": 1.616, "O250": 1.619, "O236": 1.639}, "iao_charge": 1.85, "Si 2p shift, eV": {"HSE06": 2.73, "r²SCAN": 2.81, "PBEsol": 2.61}, "parts_of_PBEsol's_shift_eV": {"initial_state": 1.0, "final_state": 1.61}}, {"atom": "Si194", "place": "4.6 Å into the amorphous SiO₂ from interface 2", "bonds_angstrom": {"O220": 1.606, "O265": 1.62, "O214": 1.632, "O261": 1.639}, "iao_charge": 1.83, "Si 2p shift, eV": {"HSE06": 2.47, "r²SCAN": 2.55, "PBEsol": 2.37}, "parts_of_PBEsol's_shift_eV": {"initial_state": 0.72, "final_state": 1.65}}, {"atom": "Si186", "place": "4.0 Å into the amorphous SiO₂ from interface 2", "bonds_angstrom": {"O202": 1.592, "O207": 1.598, "O267": 1.615, "O270": 1.616}, "iao_charge": 1.85, "Si 2p shift, eV": {"HSE06": 2.27, "r²SCAN": 2.36, "PBEsol": 2.17}, "parts_of_PBEsol's_shift_eV": {"initial_state": 0.56, "final_state": 1.61}}, {"atom": "Si5", "place": "0.8 Å into the 3C-SiC from interface 2", "bonds_angstrom": {"O217": 1.567, "O235": 1.645, "C19": 1.866, "C14": 1.872}, "iao_charge": 1.5, "Si 2p shift, eV": {"HSE06": 0.92, "r²SCAN": 0.97, "PBEsol": 0.86}, "parts_of_PBEsol's_shift_eV": {"initial_state": 0.29, "final_state": 0.57}}, {"atom": "Si35", "place": "2.9 Å into the 3C-SiC from interface 2", "bonds_angstrom": {"C20": 1.859, "C50": 1.876, "C46": 1.894, "C24": 1.92}, "iao_charge": 1.05, "Si 2p shift, eV": {"HSE06": 0.08, "r²SCAN": 0.08, "PBEsol": 0.07}, "parts_of_PBEsol's_shift_eV": {"initial_state": 0.0, "final_state": 0.07}}, {"atom": "Si83", "place": "7.2 Å into the 3C-SiC from interface 2", "bonds_angstrom": {"C71": 1.88, "C96": 1.882, "C70": 1.888, "C98": 1.888}, "iao_charge": 1.05, "Si 2p shift, eV": {"HSE06": 0.0, "r²SCAN": 0.0, "PBEsol": 0.0}, "parts_of_PBEsol's_shift_eV": {"initial_state": 0.0, "final_state": 0.0}}], "agreement_of_the_functionals_on_those_shifts": {"margin": 0.1, "all methods": {"on_each_atom's_sign": {"agree": 4, "disagree": 0, "too_close_to_tell": 3}, "on_each_pair's_order": {"agree": 18, "disagree": 0, "too_close_to_tell": 3}}, "r²SCAN against HSE06": {"on_each_atom's_sign": {"agree": 4, "disagree": 0, "too_close_to_tell": 3}, "on_each_pair's_order": {"agree": 18, "disagree": 0, "too_close_to_tell": 3}, "mean_difference": 0.0471, "mean_absolute_difference_as_percent_of_the_mean_size": 3.9, "mean_absolute_difference_in_changes_between_atoms_as_percent_of_their_mean_size": 3.1}, "PBEsol against HSE06": {"on_each_atom's_sign": {"agree": 4, "disagree": 0, "too_close_to_tell": 3}, "on_each_pair's_order": {"agree": 19, "disagree": 0, "too_close_to_tell": 2}, "mean_difference": -0.0571, "mean_absolute_difference_as_percent_of_the_mean_size": 4.7, "mean_absolute_difference_in_changes_between_atoms_as_percent_of_their_mean_size": 4.1}}, "PBEsol's initial-state shifts of all the Si atoms, with no hole": [{"layer": "3C-SiC", "bonded_to": "four C", "atoms": 65, "mean_eV": 0.01, "range_eV": [-0.22, 0.25]}, {"layer": "3C-SiC", "bonded_to": "two C, one H and one O", "atoms": 3, "mean_eV": -0.34, "range_eV": [-0.48, -0.15]}, {"layer": "3C-SiC", "bonded_to": "two C and two O", "atoms": 23, "mean_eV": 0.38, "range_eV": [-0.21, 0.85]}, {"layer": "amorphous SiO₂", "bonded_to": "four O", "atoms": 24, "mean_eV": 0.72, "range_eV": [0.31, 1.15]}], "median minutes for one hole on 32 CPUs, with each functional starting from the last one's orbitals": {"PBEsol": 3.0, "r²SCAN": 3.6, "HSE06": 17.8}, "run_times": ["single points of the ground state in VASP, in PBEsol, then r²SCAN, then HSE06 (270 atoms): 1,950 s on 32 vCPUs (AMD EPYC).", "single points with a core hole in VASP, in PBEsol, then r²SCAN, then HSE06, 7 runs (270 atoms): 1,333 to 1,877 s each on 32 vCPUs (AMD EPYC, Intel Xeon)."]}